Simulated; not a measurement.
{"film": "Ir", "face": "Ir(100)", "precursor": "Ir(C2H4)2(acac)", "co_reactants": ["O2", "H2"], "abbreviations": {"Hacac": "acetylacetone (enol), C5H8O2", "acac": "acetylacetonate, C5H7O2"}, "about": "A calculated cycle of thermal atomic layer deposition (ALD), in growth on one face of the film itself, so it says nothing of nucleation on another material. Its values are calculated, and use a measurement only where they say so. The precursor and the process may never have been tried, and volatility wasn't calculated. * marks an adsorbed species, (g) a gas and (s) a solid. Formulas show which atoms are joined, and no multiple bonds.", "caveat": "In rev-vdW-DF2's tests of this slab with Cl, CO and an adatom, a finer k-mesh than the energies' moved an energy of adsorption by up to 0.009 eV (0.5%), a wider cell (where the site was the same) by 0.02 eV (0.9%), and more held layers by 0.06 eV (3.3%), where the percentages are of those energies' mean size. This face is as it was cut. A real clean Ir(100) takes on a denser, nearly hexagonal top layer, which many adsorbates undo, and which wasn't calculated.", "series": ["Thermal ALD on Ir(100) with O2 and then H2, in which the metal's precursor changes", "Thermal ALD on Ir(100) from Ir(C2H4)2(acac), in which the co-reactant changes", "Thermal ALD from Ir(C2H4)2(acac) and O2 and then H2, in which the film or its face changes"], "conditions": "Ir(C2H4)2(acac) at 10 Pa for 2 s, then O2 at 100 Pa for 10 s, then H2 at 100 Pa for 10 s, each followed by 5 s in vacuum.", "method": {"slab": "The slab was cut from the crystal at rev-vdW-DF2's lattice (a = 3.859 Å), and is 7.7 Å thick, with its lowest 60% of atoms held. In rev-vdW-DF2 its surface energy is 22% above that of the lowest face that was tried, (111).", "dft": "Plane-wave PAW DFT in our DFT code. Each adsorbed fragment and each step was calculated alone on a slab about 11 to 14 Å wide. Learned potentials proposed poses and paths, and rev-vdW-DF2 gave the structures and the adsorbates' harmonic vibrations. r²SCAN+rVV10, optB88-vdW and RPBE are single points on those. optB88-vdW is close kin to rev-vdW-DF2, so their agreement shows little. RPBE has no dispersion, and can leave a molecule unbound on those structures, which acts as a false barrier to its landing, so its kinetics means little for bulky precursors.", "network": "The steps were listed by rule: the loss of each ligand, the scissions of small fragments, chosen transfers of H and of ligands, and the ways to volatile products. A step outside that list may be faster. A metal complex or silane that any of our cycles doses is taken only in the pose in which it lands, even where a step makes it on the face. Some have a form that is lower by 0.2 to about 2 eV, so such a step can be far too slow. A larger ligand breaks down only by the one or two routes that a rough search with the learned potential PET-MAD found easiest, and takes H in one order. That choice matters: for one Ru precursor, adding other cycles' carbon fragments cut the growth 7 to 600 times, and the precursor's own deposition thousands of times.", "rates": "Harmonic transition-state theory, on the adsorbates' own modes less a saddle's lowest, with those under 50 cm⁻¹ raised to that, and ideal gases with their full entropy. There's no tunnelling, and equivalent paths count once. Diffusion and a molecule's landing in its adsorbed state are assumed to have no barrier. An atom joins or leaves a solid, with no barrier, as a bare adatom. On a flat face a lone one usually lies well above the solid, so the last ligand may leave more easily at a real step or island. A metal atom can also do so with one of the face's O, as at a kink, and in a further run with one halogen. Either can give etching, which may or may not be real. Where DFT's layers of a compound film's own elements, or of Al or Zn, gather into islands, atoms also pass straight between those and the solids, which can speed etching as well as growth, though a step's values are a lone adatom's. Other atoms first have to leave theirs.", "simulation": "Our own mean-field rate equations, with 15 sites a nm² and nothing fitted to measurements, ran from the clean face for up to 100 cycles. Residues can go on building up for thousands, so even a growth that isn't marked as still changing may later fall, or stop. By-products never return, one with a metal, Si or B but no C or H leaves no faster than its vapour pressure in that functional allows (where it isn't also a reactant, and the calculated solids and 100 Pa of O2 can make it up; RPBE's is often many powers of ten above the others', and can give false etching), and the face keeps its structure. In a cycle, residues stay on top and block the face, and a solid that their chemical potentials favour is only noted. The precursor was also run by itself, on the steps that all its cycles on this face share, and once more with its metal's carbides, nitrides, oxides and phosphides free to grow and one atomic layer of the film within reach. Any carbon of its own can also become graphite, with no barrier, in a third such run, and in no other. In those three its own O, and its N except on a nitride, are crowded as its other fragments are. No other solid has a surface of its own, so the model can miss the growth of an oxide that ends a real window. The cycles ended sooner only where they repeated exactly, or were very slow to integrate. Any others are marked as still changing if their deposit varied by over 5% plus 0.005 atoms a nm² in the last 30, unless they swing. A swing's mean can depend on the time steps. Bare foreign adatoms that are under 1e-20 a site name no solid, unless the face also holds islands of them, or bare carbon chains.", "crowding": "A fragment's binding weakens as in DFT's layers of it, or of one with the same two or more atoms other than H, and steeply beyond the densest, which a small cell can make too sharp for a large ligand. Any other, and NH3, is raised by the layer's spreading pressure times its van der Waals footprint, and if it's volatile by at most its binding. Any attraction in DFT's layers is left out, unless single atoms gather into islands. A gas with a calculated vapour pressure counts as volatile above 1e-4 Pa, a sharp switch that can itself start or stop the growth. Only this cycle's own layers lend their curves, so another cycle on this face may crowd the same fragment differently. A molecule that may lie on top of the layer takes almost no room, so one that evaporates slowly can pile up past a layer. A metal complex's saddle is raised as its reactants are, and any other by the mean of its two sides. There are no hydrogen bonds between unlike species, so NH3 and H2O are hindered too much. In 5678 of our rev-vdW-DF2 calculations of a fragment or a saddle in a layer of another, made after this rule was chosen, the mean rise was 0.52 eV, and 0.80 eV by this rule, whose mean error was 0.50 eV (77% of the rises' mean size). 40% of those layers were of O, CO, Cl or F, and 75% on pure metals. A full layer can jam, since a step's products need their whole size in it, which can give a false lack of growth. Growth can be very sensitive to those sizes: making one residue 7% smaller cut one cycle's a hundredfold, and giving fragments that differ only in H their own sizes, in place of one, moved some onsets by over 200 K, in several functionals alike. The model also assumes that H crowds only H, that bare metal atoms crowd only each other, that a co-reactant's own O, N, halogen, Si, B, Al or Zn species crowd only each other (but for O beside a halide or oxide precursor), and that all the rest crowd each other. In DFT's layers those groups do crowd each other. The assumption stands in for a real layer's defects and for reactions on top of it, so the groups' amounts can add up to more than a real face holds. One further run has a single group. Where a layer was calculated in two cells, and its lone fragment binds more strongly in the wider one than in the narrower, that gain is left out, as is any smaller repulsion."}, "checks_against_measurements": ["This model missed our pass mark against published processes (70% of each outcome right, and temperatures within 50 K, better than guessing their median and 75% in order). So did an earlier version, whose cases guided its changes. It ran at its own doses, on flat faces, and is fitted to no case, but wasn't built blind to any. Growth counted, self-limited or not, at any temperature that the paper tried, unless one foreign solid stayed favoured. The figures are rev-vdW-DF2's. Its new cases are too few for a pass. Of 6 processes that grew the metal, it grew it in 3, but all of those are just old cases with one more dose. In 6 that grew an oxide or a nitride, it grew no metal, but nothing else either. For 7 precursors, its temperatures of decomposition were a mean 219 K from the published ones (42% of the absolute temperature; +162 K with its sign), or 120 K (23%; +40 K) if their carbon can become graphite, against 85 K for guessing their median. Many of the published ones are only upper bounds, and one is disputed. On the old cases, which are no test of the changes, it grew the metal in 19 of the 24 that did (RPBE in 4, and rev-vdW-DF2 in 2 if every adsorbate crowds every other), and wrongly in 3 of the 11 that didn't. It was off by 78 K (16%; +58 K) in 18 lowest reported temperatures of growth, against 47 K for guessing, and by 267 K (50%; +255 K) in 8 of decomposition, or 126 K (24%; +37 K) with graphite, against 86 K. Temperatures outside 50 to 650 °C count as those ends, and without graphite 9 of the 15 precursors didn't decompose below 650 °C. Most of the processes that grew the metal burn the ligands of Ru, Rh or Ir, and none confirms the model's growth from a chloride, or of a silicide or an aluminide.", "The model also missed our pass mark on published processes for Co, Cu, Ni, Pt, W and four nitrides, with no silicide or aluminide among them. They were listed beforehand, but the model was then changed after runs on closely related cycles, and a few weren't calculated. In rev-vdW-DF2 it grew the metal in 13 of 15 that did (7 if every adsorbate crowds every other, and 4 in RPBE), though two of those were only a Cu precursor's own decomposition. The count stayed at 13 until more of nitrogen's steps were added, which made it 14, but that came after these results had been seen, so the gain is no test. It grew the metal in just 2 of 12 more that had been set aside as poorer tests. It grew a conducting nitride in 2 of 10 that did, and only from 450 °C. Of 28 that gave an oxide, another nitride or nothing, it wrongly grew the conductor in 11 (4 with that crowding), and nothing in 14. With O₂ or O₃ as the only co-reactant, all 12 processes of Co, Cu, Ni and W really gave oxides, but it gave the metal in 7. It was off by a mean 122 K (23% of the absolute temperature; +89 K with its sign) in 11 lowest reported temperatures of growth, most of all on the nitrides, against 79 K for guessing their median. In 11 temperatures of decomposition, many only bounds and none on Cu or Ni, it was off by 264 K (51%; +264 K), or 135 K (26%; +84 K) with graphite, against 66 K. Those figures count as 650 °C the 2 that didn't grow below that, and the 7 that didn't decompose (1 with graphite).", "Against the tabulated enthalpies of 26 whole reactions of 12 precursors (halides, carbonyls and RuO₄), for each molecule of precursor, the mean absolute error was 1.57 eV (47% of the mean size) in rev-vdW-DF2, 1.59 (47%) in r²SCAN+rVV10, 1.94 (57%) in optB88-vdW and 1.76 (52%) in RPBE. Every one was too far uphill in every method, so the methods' spread doesn't show this error. VASP repeated three of them in all but RPBE, and was a further 0.05 to 0.36 eV uphill (2% to 13% of the error). In rev-vdW-DF2, 93 differences between them of over 0.3 eV (5.1 on average) were 15% off, and 95% had the right sign. So rev-vdW-DF2 missed our pass mark (0.5 eV and 15%). For 3 that burn two precursors' ligands, the mean absolute error was 5.53 eV (8.9% of the mean size) in rev-vdW-DF2, 4.46 (7.1%) in r²SCAN+rVV10, 5.67 (9.1%) in optB88-vdW and 4.88 (7.8%) in RPBE. So rev-vdW-DF2 missed our pass mark (the same).", "Against 15 barriers of small molecules on Ru, Rh, Ir and NiAl, derived from measurements (three are those of functionals that match molecular beams, one of them RPBE), the mean absolute error was 0.41 eV (46% of the mean size) in rev-vdW-DF2, 0.50 (55%) in r²SCAN+rVV10, 0.35 (39%) in optB88-vdW and 0.16 (18%) in RPBE. On average rev-vdW-DF2 put the 7 from the gas 0.56 eV (77%) too low, the 5 splittings on the surface 0.29 eV (31%) too low and the 3 recombinations 0.28 eV (22%) too high. In rev-vdW-DF2, 29 differences between them of over 0.2 eV (0.87 on average) were 58% off, and 86% had the right sign. So rev-vdW-DF2 missed our pass mark (0.2 eV and 25%, with differences under 50% off and 85% right in sign). RPBE met it. Trends between faces are barely tested. No measured case had a halogen, a precursor or a large ligand, or was on Mo or a silicide.", "Against 9 binding energies of H, O and small molecules on Ru, Rh and Ir, derived from measurements, the mean absolute error was 0.33 eV (29% of the mean size) in rev-vdW-DF2, 0.49 (43%) in r²SCAN+rVV10, 0.33 (29%) in optB88-vdW and 0.29 (25%) in RPBE. In rev-vdW-DF2, all of them were too strong. RPBE's error is mostly that of NH₃ and two alkanes, which it binds too weakly or not at all. In rev-vdW-DF2, 7 differences between them of over 0.2 eV (0.61 on average) were 25% off, and 100% had the right sign. So rev-vdW-DF2 missed our pass mark (0.2 eV and 25%, with differences under 50% off and 85% right in sign). Trends between faces are barely tested. No measured case had a halogen, a precursor or a large ligand, or was on Mo or a compound."], "this_network": {"fragments": 93, "steps": {"with a saddle": 161, "with no saddle on their lowest proposed path": 5, "with an estimated top": 2, "dropped, since a fragment of theirs falls apart by itself": 1, "left out for want of a value": 1}, "layers": 12, "left_out": ["C2H5* → CH3* + CH2*"]}, "how_steps_are_given": "Each functional's list is the reaction energy and the barrier (electronic, in eV), and log10 of the rate constant per second at 200, 300 and 400 °C. All are for the bare face, and count from reactants that lie apart, so crowding changes them. A rate is the constant times each reactant's coverage, and a landing's is for one site at its dose's pressure. The bonds and the prefactor are rev-vdW-DF2's, and the prefactor goes with the electronic barrier at 300 °C. The lists of fastest steps rank only scissions, chosen transfers and desorption, and not additions or most other reverse steps, which may be faster.", "cycle": {"simulation": "rev-vdW-DF2's at 225 °C", "outcome": "self-limited growth", "its last cycle's balance for each Ir atom, to two figures, without traces but with side reactions, which an endless supply of gas can make huge": "Ir(C2H4)2(acac)(g) + 3 H2(g) + 12 O2(g) → Ir(s) + 0.21 C2H4(g) + 7.5 CO2(g) + 1.1 CO(g) + 10 H2O(g)", "route": "One closed route along that cycle's net flows, for one unit of Ir. Others run beside it, so its net reaction needn't be the balance. On balance this route takes up no H2.", "net": {"reaction": "Ir(C2H4)2(acac)(g) + 47/4 O2(g) → Ir(s) + 9 CO2(g) + 15/2 H2O(g)", "electronic energy, and free energy at 200, 300 and 400 °C with each gas at 1 bar, in eV": {"rev-vdW-DF2": [-49.66, -51.67, -52.14, -52.61], "r²SCAN+rVV10": [-49.08, -51.09, -51.56, -52.03], "optB88-vdW": [-49.44, -51.46, -51.92, -52.39], "RPBE": [-48.98, -51.0, -51.46, -51.93]}, "agreement": "The functionals agree on the sign at 300 °C, where they differ by up to 0.68 eV, or 1% of its mean size.", "by_other_methods": {"about": "Enthalpy at 298 K, partly from measurement. The gases and the solid's free atoms are in each method, in Gaussians, with rev-vdW-DF2's vibrations. The atoms condense by their elements' measured enthalpies of sublimation (CRC Handbook, 2000), and a compound forms from its elements in rev-vdW-DF2. It has no spin–orbit coupling, whose lowering of a heavy atom would put deposition further downhill. No rate or simulation uses it. Against the tabulated enthalpies of 12 reductions of gaseous halides and oxides by H₂, the mean absolute error was 0.46 eV (20% of the mean size) in ωB97M-V, 0.55 (23%) in ωB97M(2) and 0.35 (15%) in CCSD(T). So ωB97M-V missed our pass mark (0.5 eV and 15%). On the 26 reactions by which the slabs' methods were checked, the mean absolute error was 0.72 eV (21% of the mean size) in ωB97M-V, 0.85 (25%) in ωB97M(2) and 0.32 (9.4%) in CCSD(T). On the 3 that burn ligands, the mean absolute error was 1.68 eV (2.7% of the mean size) in ωB97M-V, 1.68 (2.7%) in ωB97M(2) and 0.32 (2.1%) in CCSD(T) (on the 1 that gave a value). No scored case had Rh or Ir.", "enthalpy_at_25_°C_eV": {"CCSD(T)": -52.65, "ωB97M-V": -51.82, "ωB97M(2)": -51.44}}}, "doses": [{"dose": "Ir(C2H4)2(acac)", "sum": "Ir(C2H4)2(acac)(g) → Ir(s) + 2/3 CO2(g) + 1/3 CHCCH* + 2/3 CCO* + 6 H2(g) + 7/3 CHC* + 4/3 C*", "steps": [{"step": "Ir(C2H4)2(acac)(g) → Ir(C2H4)2(acac)*", "rev-vdW-DF2": [-3.59, 0.0, 3.6, 3.6, 3.6], "r²SCAN+rVV10": [-4.29, 0.0, 3.6, 3.6, 3.6], "optB88-vdW": [-3.46, 0.0, 3.6, 3.6, 3.6], "RPBE": [-0.67, 0.0, 3.6, 2.8, 1.9]}, {"step": "Ir(C2H4)2(acac)* → Ir(C2H4)(acac)* + C2H4*", "times": "1/3", "rev-vdW-DF2": [-1.24, 0.16, 11.7, 12.0, 12.2], "r²SCAN+rVV10": [-1.31, 0.19, 11.3, 11.7, 12.0], "optB88-vdW": [-1.21, 0.15, 11.8, 12.1, 12.3], "RPBE": [-1.39, 0.16, 11.7, 12.0, 12.2], "bonds_at_the_saddle": "Ir–C 2.31 Å", "log10_prefactor": 13.4}, {"step": "Ir(C2H4)2(acac)* → Ir(CH2CH)(C2H4)(acac)* + H*, with no saddle by assumption", "times": "2/3", "note": "Many starts of Ir(C2H4)2(acac)* fell apart as they relaxed on the learned potential PET-MAD, so the simulation lets it split and rejoin with no saddle, beside any path that has one. DFT didn't test that.", "reaction_energy_eV": {"rev-vdW-DF2": -1.26, "r²SCAN+rVV10": -1.39, "optB88-vdW": -1.16, "RPBE": -1.19}}, {"step": "Ir(CH2CH)(C2H4)(acac)* → Ir(CH2CH)(acac)* + C2H4*", "times": "2/3", "note": "Its top is the highest of several saddles.", "rev-vdW-DF2": [-0.13, 6.9, 7.9, 8.7], "r²SCAN+rVV10": [-0.19, 0.64, 6.2, 7.4, 8.2], "optB88-vdW": [-0.1, 0.53, 7.3, 8.3, 9.0], "RPBE": [-0.11, 0.64, 6.1, 7.3, 8.1], "bonds_at_the_saddle": "Ir–C 2.13 Å", "log10_prefactor": 13.0}, {"step": "Ir(C2H4)(acac)* → Ir(C2H4)* + acac*", "times": "1/3", "rev-vdW-DF2": [-0.17, 0.25, 10.1, 10.5, 10.9], "r²SCAN+rVV10": [-0.13, 0.28, 9.8, 10.3, 10.7], "optB88-vdW": [-0.18, 0.24, 10.2, 10.7, 11.0], "RPBE": [-0.33, 0.2, 10.7, 11.0, 11.3], "bonds_at_the_saddle": "Ir–O 2.64 Å", "log10_prefactor": 12.8}, {"step": "Ir(CH2CH)(acac)* → Ir(acac)* + CH2CH*", "times": "2/3", "rev-vdW-DF2": [-0.27, 0.72, 7.0, 8.3, 9.2], "r²SCAN+rVV10": [-0.29, 0.78, 6.4, 7.8, 8.8], "optB88-vdW": [-0.19, 7.3, 8.6, 9.4], "RPBE": [-0.1, 0.55, 8.9, 9.8, 10.5], "bonds_at_the_saddle": "Ir–C 2.45 Å", "log10_prefactor": 14.7}, {"step": "Ir(acac)* → Ir(CH3C(O)CHC(CH2)O)* + H*", "times": "2/3", "rev-vdW-DF2": [-0.5, 0.59, 7.9, 8.8, 9.4], "r²SCAN+rVV10": [-0.65, 8.1, 9.0, 9.5], "optB88-vdW": [-0.48, 0.68, 7.0, 8.0, 8.7], "RPBE": [-0.4, 0.7, 6.7, 7.8, 8.6], "bonds_at_the_saddle": "C–H 1.44 Å", "log10_prefactor": 14.0}, {"step": "Ir(CH3C(O)CHC(CH2)O)* → Ir* + CH3C(O)CHC(CH2)O*", "times": "2/3", "rev-vdW-DF2": [0.03, 0.71, 5.3, 6.6, 7.5], "r²SCAN+rVV10": [0.0, 0.73, 5.0, 6.3, 7.3], "optB88-vdW": [0.08, 5.4, 6.7, 7.6], "RPBE": [0.24, 0.73, 5.0, 6.3, 7.3], "bonds_at_the_saddle": "Ir–O 3.24 Å", "log10_prefactor": 12.8}, {"step": "CH3C(O)CHC(CH2)O* → CH2C(O)CHC(CH2)O* + H*", "times": "2/3", "rev-vdW-DF2": [-0.48, 0.58, 8.0, 8.9, 9.6], "r²SCAN+rVV10": [-0.62, 0.52, 8.6, 9.4, 10.0], "optB88-vdW": [-0.43, 0.65, 7.3, 8.4, 9.1], "RPBE": [-0.36, 0.66, 7.2, 8.2, 9.0], "bonds_at_the_saddle": "C–H 1.30 Å", "log10_prefactor": 14.1}, {"step": "CH2C(O)CHC(CH2)O* → CH2C(O)CHC(CH)O* + H*", "times": "2/3", "rev-vdW-DF2": [-0.07, 0.61, 7.9, 8.8, 9.5], "r²SCAN+rVV10": [-0.11, 0.63, 7.7, 8.7, 9.4], "optB88-vdW": [0.02, 0.7, 6.9, 8.0, 8.8], "RPBE": [-0.08, 0.6, 8.0, 8.9, 9.5], "bonds_at_the_saddle": "C–H 1.48 Å", "log10_prefactor": 14.2}, {"step": "acac* → CH3C(CH)O* + CH3CO*", "times": "1/3", "rev-vdW-DF2": [-0.74, 0.41, 9.0, 9.8, 10.3], "r²SCAN+rVV10": [-0.91, 0.4, 9.1, 9.8, 10.4], "optB88-vdW": [-0.71, 0.41, 9.0, 9.7, 10.3], "RPBE": [-0.7, 0.35, 9.7, 10.3, 10.8], "bonds_at_the_saddle": "C–C 1.95 Å", "log10_prefactor": 13.4}, {"step": "CH2C(O)CHC(CH)O* → CHC(O)CHC(CH)O* + H*", "times": "2/3", "rev-vdW-DF2": [-0.12, 0.56, 8.4, 9.2, 9.8], "r²SCAN+rVV10": [-0.15, 0.59, 8.1, 9.0, 9.6], "optB88-vdW": [-0.04, 0.66, 7.4, 8.4, 9.1], "RPBE": [-0.14, 0.55, 8.6, 9.4, 9.9], "bonds_at_the_saddle": "C–H 1.48 Å", "log10_prefactor": 14.2}, {"step": "CHC(O)CHC(CH)O* → CHC(O)CC(CH)O* + H*", "times": "2/3", "note": "Its lowest proposed path had no saddle. Any further barrier is the height of a pose on that path over the lowest one.", "rev-vdW-DF2": [-0.39, 9.4, 10.3, 10.9], "r²SCAN+rVV10": [-0.35, 0.65, 8.4, 9.5, 10.3], "optB88-vdW": [-0.41, 0.55, 9.5, 10.4, 11.0], "RPBE": [-0.75, 0.19, 13.0, 13.1, 13.1], "log10_prefactor": 15.2}, {"step": "CHC(O)CC(CH)O* → CHC(O)CCO* + CH*", "times": "2/3", "rev-vdW-DF2": [-0.16, 0.84, 5.0, 6.5, 7.6], "r²SCAN+rVV10": [-0.24, 0.83, 5.1, 6.6, 7.6], "optB88-vdW": [-0.07, 0.82, 5.2, 6.7, 7.7], "RPBE": [-0.16, 0.84, 4.9, 6.5, 7.5], "bonds_at_the_saddle": "C–C 2.19 Å", "log10_prefactor": 13.9}, {"step": "CHC(O)CCO* → CHC(C)O* + CO*", "times": "2/3", "rev-vdW-DF2": [-0.79, 0.41, 9.1, 9.9, 10.4], "r²SCAN+rVV10": [-0.94, 0.37, 9.5, 10.2, 10.7], "optB88-vdW": [-0.84, 0.41, 9.2, 9.9, 10.4], "RPBE": [-0.95, 0.41, 9.1, 9.8, 10.4], "bonds_at_the_saddle": "C–C 1.88 Å", "log10_prefactor": 13.5}, {"step": "CH3C(CH)O* → CH3CCH* + O*", "times": "1/3", "rev-vdW-DF2": [-0.37, 0.93, 3.8, 5.5, 6.6], "r²SCAN+rVV10": [-0.31, 1.01, 2.9, 4.7, 6.0], "optB88-vdW": [-0.35, 0.95, 3.6, 5.3, 6.4], "RPBE": [-0.37, 0.98, 3.3, 5.0, 6.2], "bonds_at_the_saddle": "C–O 1.92 Å", "log10_prefactor": 13.6}, {"step": "CHC(C)O* → CCO* + CH*", "times": "2/3", "rev-vdW-DF2": [-1.02, 0.78, 5.9, 7.3, 8.3], "r²SCAN+rVV10": [-1.13, 0.82, 5.5, 7.0, 8.0], "optB88-vdW": [-0.9, 0.75, 6.2, 7.6, 8.5], "RPBE": [-0.99, 0.79, 5.8, 7.2, 8.2], "bonds_at_the_saddle": "C–C 2.17 Å", "log10_prefactor": 14.2}, {"step": "Ir(C2H4)* → Ir* + C2H4*", "times": "1/3", "rev-vdW-DF2": [0.26, 5.0, 6.3, 7.2], "r²SCAN+rVV10": [0.28, 0.68, 5.1, 6.4, 7.2], "optB88-vdW": [0.24, 5.1, 6.3, 7.2], "RPBE": [0.52, 1.0, 1.7, 3.6, 4.8], "bonds_at_the_saddle": "Ir–C 3.28 Å", "log10_prefactor": 12.4}, {"step": "CH3CCH* → CH2CCH* + H*", "times": "1/3", "rev-vdW-DF2": [-0.16, 0.63, 7.1, 8.1, 8.8], "r²SCAN+rVV10": [-0.28, 7.8, 8.7, 9.3], "optB88-vdW": [-0.09, 0.72, 6.2, 7.4, 8.2], "RPBE": [0.02, 0.78, 5.5, 6.8, 7.7], "bonds_at_the_saddle": "C–H 1.45 Å", "log10_prefactor": 13.7}, {"step": "CH2CCH* → CHCCH* + H*", "times": "1/3", "rev-vdW-DF2": [0.34, 1.22, 1.9, 3.9, 5.3], "r²SCAN+rVV10": [0.24, 1.21, 2.0, 4.0, 5.4], "optB88-vdW": [0.42, 1.32, 0.8, 3.0, 4.5], "RPBE": [0.43, 1.31, 1.0, 3.1, 4.7], "bonds_at_the_saddle": "C–H 1.34 Å", "log10_prefactor": 14.6}, {"step": "CH3CO* → CH3C* + O*", "times": "1/3", "rev-vdW-DF2": [-0.1, 0.56, 7.4, 8.4, 9.1], "r²SCAN+rVV10": [-0.14, 0.6, 7.0, 8.0, 8.8], "optB88-vdW": [-0.07, 0.53, 7.7, 8.7, 9.4], "RPBE": [-0.12, 0.56, 7.5, 8.5, 9.2], "bonds_at_the_saddle": "C–O 1.99 Å", "log10_prefactor": 13.3}, {"step": "C2H4* → CH2CH* + H*", "times": "4/3", "rev-vdW-DF2": [-0.41, 0.29, 11.2, 11.4, 11.5], "r²SCAN+rVV10": [0.18, 12.3, 12.3, 12.3], "optB88-vdW": [-0.24, 0.45, 9.4, 10.0, 10.3], "RPBE": [-0.2, 0.47, 9.2, 9.8, 10.2], "bonds_at_the_saddle": "C–H 1.47 Å", "log10_prefactor": 13.9}, {"step": "CH2CH* → C2H2* + H*", "times": "2", "rev-vdW-DF2": [-0.76, 0.27, 10.6, 11.0, 11.4], "r²SCAN+rVV10": [-0.83, 0.22, 11.0, 11.4, 11.7], "optB88-vdW": [-0.77, 0.27, 10.5, 11.0, 11.3], "RPBE": [-0.74, 0.26, 10.6, 11.1, 11.4], "bonds_at_the_saddle": "C–H 1.44 Å", "log10_prefactor": 13.4}, {"step": "C2H2* → CHC* + H*", "times": "2", "rev-vdW-DF2": [0.21, 0.94, 4.5, 6.1, 7.2], "r²SCAN+rVV10": [0.11, 0.92, 4.7, 6.2, 7.3], "optB88-vdW": [0.27, 1.0, 3.9, 5.6, 6.8], "RPBE": [0.26, 0.98, 4.1, 5.7, 6.9], "bonds_at_the_saddle": "C–H 1.47 Å", "log10_prefactor": 14.3}, {"step": "CH3C* → CH2C* + H*", "times": "1/3", "rev-vdW-DF2": [0.09, 0.8, 4.9, 6.2, 7.1], "r²SCAN+rVV10": [0.0, 0.78, 5.2, 6.5, 7.3], "optB88-vdW": [0.16, 0.87, 4.2, 5.6, 6.7], "RPBE": [0.24, 0.92, 3.7, 5.2, 6.2], "bonds_at_the_saddle": "C–H 1.53 Å", "log10_prefactor": 13.3}, {"step": "CH2C* → CHC* + H*", "times": "1/3", "rev-vdW-DF2": [-0.34, 0.41, 9.7, 10.2, 10.6], "r²SCAN+rVV10": [-0.43, 0.37, 10.1, 10.6, 10.9], "optB88-vdW": [-0.3, 0.44, 9.3, 9.9, 10.4], "RPBE": [-0.23, 0.5, 8.7, 9.5, 10.0], "bonds_at_the_saddle": "C–H 1.44 Å", "log10_prefactor": 13.8}, {"step": "CO* + O* → CO2*", "times": "2/3", "rev-vdW-DF2": [0.86, 0.95, 2.3, 4.0, 5.2], "r²SCAN+rVV10": [0.84, 1.04, 1.4, 3.3, 4.6], "optB88-vdW": [0.95, 1.0, 1.4, 3.2, 4.5], "RPBE": [1.14, 1.14, -0.6, 1.6, 3.1], "bonds_at_the_saddle": "C–O 1.71 Å", "log10_prefactor": 12.4}, {"step": "CO2* → CO2(g)", "times": "2/3", "rev-vdW-DF2": [0.3, 0.3, 13.0, 13.1, 13.1], "r²SCAN+rVV10": [0.59, 0.59, 10.5, 11.6, 12.3], "optB88-vdW": [0.24, 0.24, 13.0, 13.1, 13.1], "RPBE": [-0.64, 0.0, 13.0, 13.1, 13.1], "log10_prefactor": 15.7}, {"step": "CH* → C* + H*", "times": "4/3", "rev-vdW-DF2": [0.09, 1.03, 3.5, 5.2, 6.5], "r²SCAN+rVV10": [0.01, 1.06, 3.3, 5.0, 6.3], "optB88-vdW": [0.13, 1.09, 2.9, 4.8, 6.1], "RPBE": [0.14, 1.08, 3.0, 4.8, 6.1], "bonds_at_the_saddle": "C–H 1.46 Å", "log10_prefactor": 14.3}, {"step": "2 H* → H2*, with no saddle by assumption", "times": "6", "note": "Many starts of H2* fell apart as they relaxed on the learned potential PET-MAD, so the simulation lets it split and rejoin with no saddle, beside any path that has one. DFT didn't test that.", "reaction_energy_eV": {"rev-vdW-DF2": 1.24, "r²SCAN+rVV10": 1.51, "optB88-vdW": 1.13, "RPBE": 1.04}}, {"step": "H2* → H2(g)", "times": "6", "rev-vdW-DF2": [0.05, 0.05, 11.7, 11.6, 11.6], "r²SCAN+rVV10": [0.07, 0.07, 11.5, 11.5, 11.4], "optB88-vdW": [0.06, 0.06, 11.5, 11.5, 11.5], "RPBE": [-0.03, 0.0, 12.6, 12.3, 12.2], "log10_prefactor": 12.1}, {"step": "Ir* → Ir(s)", "reaction_energy_eV": {"rev-vdW-DF2": -0.85, "r²SCAN+rVV10": -0.91, "optB88-vdW": -0.74, "RPBE": -0.7}}]}, {"dose": "O2", "sum": "1/3 CHCCH* + 2/3 CCO* + 47/4 O2(g) + 7/3 CHC* + 4/3 C* → 25/3 CO2(g) + 3/2 H2O(g) + 6 O*", "steps": [{"step": "CHCCH* → CHC* + CH*", "times": "1/3", "rev-vdW-DF2": [-0.79, 0.97, 3.1, 4.8, 6.1], "r²SCAN+rVV10": [-0.91, 1.0, 2.8, 4.5, 5.8], "optB88-vdW": [-0.72, 1.04, 2.4, 4.2, 5.5], "RPBE": [-0.77, 1.0, 2.7, 4.5, 5.8], "bonds_at_the_saddle": "C–C 1.75 Å", "log10_prefactor": 13.3}, {"step": "CCO* → CO* + C*", "times": "2/3", "rev-vdW-DF2": [-0.96, 0.61, 6.7, 7.8, 8.5], "r²SCAN+rVV10": [-1.12, 0.61, 6.7, 7.8, 8.5], "optB88-vdW": [-0.95, 0.65, 6.3, 7.4, 8.2], "RPBE": [-1.0, 0.6, 6.8, 7.8, 8.5], "bonds_at_the_saddle": "C–C 1.79 Å", "log10_prefactor": 13.1}, {"step": "O2(g) → O2*", "times": "47/4", "rev-vdW-DF2": [-2.0, 0.0, 5.2, 5.1, 5.1], "r²SCAN+rVV10": [-1.94, 0.0, 5.2, 5.1, 5.1], "optB88-vdW": [-2.02, 0.0, 5.2, 5.1, 5.1], "RPBE": [-1.32, 0.0, 5.2, 5.1, 5.1]}, {"step": "O2* → 2 O*, with no saddle by assumption", "times": "47/4", "note": "Many starts of O2* fell apart as they relaxed on the learned potential PET-MAD, so the simulation lets it split and rejoin with no saddle, beside any path that has one. DFT didn't test that.", "reaction_energy_eV": {"rev-vdW-DF2": -2.23, "r²SCAN+rVV10": -2.42, "optB88-vdW": -2.26, "RPBE": -2.06}}, {"step": "CHC* + O* → CHCO*", "times": "8/3", "rev-vdW-DF2": [0.01, 1.58, -3.9, -1.0, 1.1], "r²SCAN+rVV10": [0.12, 1.69, -5.1, -1.9, 0.3], "optB88-vdW": [-0.01, 1.53, -3.4, -0.5, 1.5], "RPBE": [-0.21, 1.57, -3.9, -0.9, 1.1], "bonds_at_the_saddle": "C–O 1.89 Å", "log10_prefactor": 12.9}, {"step": "CHCO* + O* → CHC(O)O*", "times": "8/3", "note": "Its lowest proposed path had no saddle. Any further barrier is the height of a pose on that path over the lowest one.", "rev-vdW-DF2": [-0.08, 0.49, 8.3, 9.3, 10.1], "r²SCAN+rVV10": [-0.13, 0.49, 8.3, 9.3, 10.1], "optB88-vdW": [-0.1, 0.43, 8.9, 9.8, 10.5], "RPBE": [-0.11, 0.45, 8.7, 9.7, 10.4], "log10_prefactor": 13.6}, {"step": "CHC(O)O* + O* → CC(O)O* + OH*", "times": "8/3", "rev-vdW-DF2": [0.2, 0.73, 6.4, 7.6, 8.4], "r²SCAN+rVV10": [0.21, 0.77, 6.0, 7.2, 8.0], "optB88-vdW": [0.29, 0.79, 5.8, 7.0, 7.9], "RPBE": [0.06, 0.81, 5.5, 6.8, 7.7], "bonds_at_the_saddle": "C–H 1.38 Å, H–O 1.26 Å", "log10_prefactor": 14.0}, {"step": "CC(O)O* → CO2* + C*", "times": "8/3", "rev-vdW-DF2": [-0.49, 0.61, 7.7, 8.8, 9.6], "r²SCAN+rVV10": [-0.72, 0.63, 7.5, 8.6, 9.4], "optB88-vdW": [-0.42, 0.59, 7.9, 8.9, 9.7], "RPBE": [-0.15, 0.55, 8.3, 9.3, 10.0], "bonds_at_the_saddle": "C–C 2.05 Å", "log10_prefactor": 14.1}, {"step": "CO2* → CO2(g)", "times": "25/3", "values": "as above"}, {"step": "CH* + O* → HCO*", "times": "1/3", "rev-vdW-DF2": [0.26, 0.91, 2.9, 4.6, 5.8], "r²SCAN+rVV10": [0.32, 1.0, 1.9, 3.8, 5.1], "optB88-vdW": [0.23, 0.84, 3.7, 5.2, 6.3], "RPBE": [0.28, 0.93, 2.7, 4.4, 5.7], "bonds_at_the_saddle": "C–O 1.99 Å", "log10_prefactor": 12.6}, {"step": "HCO* → CO* + H*", "times": "1/3", "rev-vdW-DF2": [-0.87, 0.71, 7.1, 8.4, 9.3], "r²SCAN+rVV10": [-0.95, 0.84, 5.7, 7.2, 8.3], "optB88-vdW": [-0.91, 0.65, 7.7, 8.9, 9.7], "RPBE": [-1.19, 0.41, 10.3, 11.0, 11.5], "bonds_at_the_saddle": "C–H 1.17 Å", "log10_prefactor": 14.6}, {"step": "2 OH* → H2O* + O*", "times": "3/2", "rev-vdW-DF2": [0.47, 0.47, 9.8, 10.8, 11.4], "r²SCAN+rVV10": [0.59, 0.59, 8.5, 9.7, 10.6], "optB88-vdW": [0.47, 0.47, 9.8, 10.8, 11.3], "RPBE": [0.35, 0.35, 10.9, 11.2, 11.5], "bonds_at_the_saddle": "O–H 1.22 Å, H–O 1.22 Å", "log10_prefactor": 14.9}, {"step": "H2O* → H2O(g)", "times": "3/2", "rev-vdW-DF2": [0.56, 0.56, 9.5, 10.3, 10.9], "r²SCAN+rVV10": [0.72, 0.72, 7.8, 9.0, 9.7], "optB88-vdW": [0.56, 0.56, 9.5, 10.3, 10.9], "RPBE": [0.14, 0.14, 13.0, 13.1, 13.1], "log10_prefactor": 15.3}, {"step": "C* + O* → CO*", "times": "14/3", "rev-vdW-DF2": [-0.7, 1.42, -2.4, 0.2, 2.1], "r²SCAN+rVV10": [-0.64, 1.54, -3.7, -0.9, 1.2], "optB88-vdW": [-0.81, 1.34, -1.6, 0.9, 2.7], "RPBE": [-1.04, 1.44, -2.6, 0.1, 2.0], "bonds_at_the_saddle": "C–O 2.00 Å", "log10_prefactor": 12.7}, {"step": "CO* + O* → CO2*", "times": "17/3", "values": "as above"}, {"step": "H* + O* → OH*", "times": "1/3", "rev-vdW-DF2": [-0.02, 0.82, 5.0, 6.5, 7.5], "r²SCAN+rVV10": [-0.02, 0.93, 3.8, 5.5, 6.7], "optB88-vdW": [-0.04, 0.86, 4.6, 6.1, 7.2], "RPBE": [-0.07, 0.84, 4.8, 6.2, 7.3], "bonds_at_the_saddle": "O–H 1.40 Å", "log10_prefactor": 13.6}]}, {"dose": "H2", "sum": "6 H2(g) + 6 O* → 6 H2O(g)", "steps": [{"step": "H2(g) → H2*", "times": "6", "rev-vdW-DF2": [-0.05, 0.0, 5.8, 5.7, 5.7], "r²SCAN+rVV10": [-0.07, 0.0, 5.8, 5.7, 5.7], "optB88-vdW": [-0.06, 0.0, 5.8, 5.7, 5.7], "RPBE": [0.03, 0.03, 5.8, 5.7, 5.7]}, {"step": "H2* → 2 H*, with no saddle by assumption", "times": "6", "note": "Many starts of H2* fell apart as they relaxed on the learned potential PET-MAD, so the simulation lets it split and rejoin with no saddle, beside any path that has one. DFT didn't test that.", "reaction_energy_eV": {"rev-vdW-DF2": -1.24, "r²SCAN+rVV10": -1.51, "optB88-vdW": -1.13, "RPBE": -1.04}}, {"step": "H* + O* → OH*", "times": "12", "values": "as above"}, {"step": "2 OH* → H2O* + O*", "times": "6", "values": "as above"}, {"step": "H2O* → H2O(g)", "times": "6", "values": "as above"}]}]}, "competing_reactions": {"fastest_steps_of_each_reactant_and_ligand": {"Ir(C2H4)2(acac)*": [{"step": "Ir(C2H4)2(acac)* → Ir(CH2CH)(C2H4)(acac)* + H*, with no saddle by assumption", "values": "as above"}, {"step": "Ir(C2H4)2(acac)* → Ir(C2H4)(acac)* + C2H4*", "values": "as above"}, {"step": "Ir(C2H4)2(acac)* → Ir(C2H4)2* + acac*", "note": "Its top is the highest of several saddles.", "rev-vdW-DF2": [-1.17, 0.28, 10.8, 11.3, 11.6], "r²SCAN+rVV10": [-1.24, 0.29, 10.7, 11.2, 11.5], "optB88-vdW": [-1.1, 0.28, 10.9, 11.3, 11.7], "RPBE": [-1.34, 0.21, 11.5, 11.9, 12.1], "bonds_at_the_saddle": "Ir–O 2.42 Å", "log10_prefactor": 13.7}, {"step": "Ir(C2H4)2(acac)* → Ir(C2H4)2(acac)(g)", "rev-vdW-DF2": [3.59, 3.59, -18.5, -11.7, -7.1], "r²SCAN+rVV10": [4.29, 4.29, -25.9, -17.9, -12.3], "optB88-vdW": [3.46, 3.46, -17.1, -10.6, -6.1], "RPBE": [0.67, 0.67, 12.6, 13.1, 13.1], "log10_prefactor": 19.8}], "O2*": [{"step": "O2* → 2 O*", "rev-vdW-DF2": [-2.23, 0.08, 12.4, 12.5, 12.6], "r²SCAN+rVV10": [-2.42, 0.14, 11.7, 11.9, 12.1], "optB88-vdW": [-2.26, 0.06, 12.6, 12.7, 12.8], "RPBE": [-2.06, 0.08, 12.3, 12.5, 12.6], "bonds_at_the_saddle": "O–O 1.61 Å", "log10_prefactor": 13.2}, {"step": "O2* → O2(g)", "rev-vdW-DF2": [2.0, 2.0, -4.0, -0.4, 2.1], "r²SCAN+rVV10": [1.94, 1.94, -3.5, 0.0, 2.5], "optB88-vdW": [2.02, 2.02, -4.3, -0.6, 1.9], "RPBE": [1.32, 1.32, 3.2, 5.5, 7.1], "log10_prefactor": 17.1}], "H2*": [{"step": "H2* → 2 H*, with no saddle by assumption", "values": "as above"}, {"step": "H2* → H2(g)", "values": "as above"}], "C2H4*": [{"step": "C2H4* → CH2CH* + H*", "values": "as above"}, {"step": "C2H4* + O* → CH2CH* + OH*", "rev-vdW-DF2": [-0.43, 0.93, 3.7, 5.2, 6.3], "r²SCAN+rVV10": [-0.58, 0.89, 4.1, 5.5, 6.5], "optB88-vdW": [-0.28, 1.02, 2.7, 4.4, 5.6], "RPBE": [-0.28, 1.07, 2.2, 4.0, 5.2], "bonds_at_the_saddle": "C–H 1.38 Å, H–O 1.23 Å", "log10_prefactor": 13.4}, {"step": "C2H4* → 2 CH2*", "rev-vdW-DF2": [-0.02, 1.13, 1.7, 3.7, 5.1], "r²SCAN+rVV10": [-0.1, 1.11, 2.0, 3.9, 5.3], "optB88-vdW": [0.02, 1.21, 1.0, 3.1, 4.6], "RPBE": [0.04, 1.25, 0.5, 2.7, 4.2], "bonds_at_the_saddle": "C–C 1.98 Å", "log10_prefactor": 13.7}, {"step": "C2H4* → C2H4(g)", "rev-vdW-DF2": [1.68, 1.68, -0.7, 2.3, 4.4], "r²SCAN+rVV10": [1.92, 1.92, -3.2, 0.2, 2.6], "optB88-vdW": [1.63, 1.63, -0.1, 2.8, 4.8], "RPBE": [0.92, 0.92, 7.4, 9.0, 10.1], "log10_prefactor": 17.1}], "acac*": [{"step": "acac* → CH3C(CH)O* + CH3CO*", "values": "as above"}, {"step": "acac* → CH3C(O)CHC(CH2)O* + H*", "rev-vdW-DF2": [-0.56, 0.52, 7.8, 8.6, 9.1], "r²SCAN+rVV10": [-0.78, 0.38, 9.3, 9.8, 10.2], "optB88-vdW": [-0.48, 0.62, 6.8, 7.7, 8.4], "RPBE": [-0.16, 0.88, 4.0, 5.4, 6.4], "bonds_at_the_saddle": "C–H 1.34 Å", "log10_prefactor": 13.1}, {"step": "acac* + O* → CH3C(O)CHC(CH2)O* + OH*", "rev-vdW-DF2": [-0.58, 0.87, 4.3, 5.7, 6.7], "r²SCAN+rVV10": [-0.8, 0.94, 3.6, 5.1, 6.2], "optB88-vdW": [-0.51, 0.86, 4.4, 5.8, 6.8], "RPBE": [-0.23, 0.92, 3.8, 5.3, 6.3], "bonds_at_the_saddle": "C–H 1.40 Å, H–O 1.20 Å", "log10_prefactor": 13.4}]}, "the_precursor_alone": {"about": "One dose and purge of the precursor on the clean face at 400 °C, in rev-vdW-DF2's simulation.", "gases_given_off_less_taken_up_per_nm2": {"H2(g)": 8.4, "CO(g)": 1.9, "Ir(C2H4)2(acac)(g)": -1.4, "H2O(g)": 0.4, "C2H4(g)": 0.35, "C2H2(g)": 0.34, "CO2(g)": 0.26}, "left_on_each_nm2": {"C*": 4.3, "CHC*": 1.7, "C2*": 0.75}, "doubt": "For its gases to leave at 400 °C, the model's crowding has to weaken their binding: C2H2's by at least 1.2 eV. On a real face they may stay, or react in another way.", "one_of_its_routes": "Ir(C2H4)2(acac)(g) → Ir(s) + 2 CO(g) + 13/2 H2(g) + 2 CHC* + 3 C*", "steps": [{"step": "Ir(C2H4)2(acac)(g) → Ir(C2H4)2(acac)*", "values": "as above"}, {"step": "Ir(C2H4)2(acac)* → Ir(CH2CH)(C2H4)(acac)* + H*, with no saddle by assumption", "values": "as above"}, {"step": "Ir(CH2CH)(C2H4)(acac)* → Ir(CH2CH)(acac)* + C2H4*", "values": "as above"}, {"step": "Ir(CH2CH)(acac)* → Ir(acac)* + CH2CH*", "values": "as above"}, {"step": "Ir(acac)* → Ir(CH3C(O)CHC(CH2)O)* + H*", "values": "as above"}, {"step": "Ir(CH3C(O)CHC(CH2)O)* → Ir* + CH3C(O)CHC(CH2)O*", "values": "as above"}, {"step": "CH3C(O)CHC(CH2)O* → CH2C(O)CHC(CH2)O* + H*", "values": "as above"}, {"step": "CH2C(O)CHC(CH2)O* → CH2C(O)CHC(CH)O* + H*", "values": "as above"}, {"step": "CH2C(O)CHC(CH)O* → CHC(O)CHC(CH)O* + H*", "values": "as above"}, {"step": "CHC(O)CHC(CH)O* → CHC(O)CC(CH)O* + H*", "values": "as above"}, {"step": "CHC(O)CC(CH)O* → CHC(O)CCO* + CH*", "values": "as above"}, {"step": "CHC(O)CCO* → CHC(C)O* + CO*", "values": "as above"}, {"step": "CHC(C)O* → CCO* + CH*", "values": "as above"}, {"step": "C2H4* → CH2CH* + H*", "values": "as above"}, {"step": "CH2CH* → C2H2* + H*", "times": "2", "values": "as above"}, {"step": "CCO* → CO* + C*", "values": "as above"}, {"step": "C2H2* → CHC* + H*", "times": "2", "values": "as above"}, {"step": "CO* → CO(g)", "times": "2", "rev-vdW-DF2": [2.24, 2.24, -7.5, -3.5, -0.7], "r²SCAN+rVV10": [2.48, 2.48, -10.0, -5.6, -2.5], "optB88-vdW": [2.2, 2.2, -7.1, -3.2, -0.4], "RPBE": [1.87, 1.87, -3.6, -0.3, 2.0], "log10_prefactor": 16.2}, {"step": "CH* → C* + H*", "times": "2", "values": "as above"}, {"step": "2 H* → H2*, with no saddle by assumption", "times": "13/2", "values": "as above"}, {"step": "H2* → H2(g)", "times": "13/2", "values": "as above"}, {"step": "Ir* → Ir(s)", "values": "as above"}]}, "by_thermodynamics": {"about": "Each reactant's most favourable overall reaction by itself or with the film, whatever its rate, among the calculated solids and this network's gases, by rev-vdW-DF2's free energy at 300 °C.", "Ir(C2H4)2(acac)": {"reaction": "Ir(C2H4)2(acac)(g) → Ir(s) + 17/4 C(s) + CO2(g) + 15/4 CH4(g)", "electronic energy, and free energy at 200, 300 and 400 °C with each gas at 1 bar, in eV": {"rev-vdW-DF2": [-4.35, -6.82, -7.28, -7.73], "r²SCAN+rVV10": [-4.37, -6.84, -7.31, -7.76], "optB88-vdW": [-4.28, -6.75, -7.21, -7.66], "RPBE": [-4.21, -6.68, -7.14, -7.59]}, "agreement": "The functionals agree on the sign at 300 °C, where they differ by up to 0.17 eV, or 2% of its mean size."}, "O2": {"reaction": "Ir(s) + O2(g) → IrO2(s)", "electronic energy, and free energy at 200, 300 and 400 °C with each gas at 1 bar, in eV": {"rev-vdW-DF2": [-2.81, -1.81, -1.61, -1.41], "r²SCAN+rVV10": [-2.98, -1.98, -1.78, -1.58], "optB88-vdW": [-3.06, -2.06, -1.87, -1.67], "RPBE": [-1.8, -0.8, -0.61, -0.41]}, "agreement": "The functionals agree on the sign at 300 °C, where they differ by up to 1.26 eV, or 86% of its mean size."}, "H2": "none"}, "decomposition_in_the_gas": {"method": "Single points in Gaussian bases in our DFT code, on PBE0-D3(BJ) structures, for the single steps that a search with the learned potential OrbMol-v2 found likeliest. Saddles have transition-state theory's rates, and bonds that break without one a ceiling, from rejoining at every collision. The rates are for 10 Pa of the vapour in 100 Pa of N2, and are forward ones alone, so less is lost where the products rejoin. Surfaces, chains and routes of several steps aren't counted, and can be far faster. Against 5 measured rates of silanes' and aluminium alkyls' eliminations at high pressure, the rates were off by a mean factor of 18.1 in ωB97M-V, 19.8 in PBE0-D3(BJ) and 86.0 in r²SCAN-D4. As free-energy barriers, in ωB97M-V, 8 differences between them of over 0.2 eV (0.68 on average) were 29% off, and 100% had the right sign. So ωB97M-V missed our pass mark (tenfold, with differences under 50% off and 85% right in sign). No transition metal's rate was checked, nor the slowing at low pressure. These rates aren't in the simulation.", "Ir(C2H4)2(acac)": {"no_result": "It isn't given here."}, "O2": {"fastest_at_400_°C": "O2 → 2 O", "log10 of a ceiling on the calculated channels' forward rate per second at 200, 300 and 400 °C": {"ωB97M-V": [-48.3, -38.7, -32.0], "PBE0-D3(BJ)": [-49.1, -39.4, -32.5], "r²SCAN-D4": [-51.4, -41.2, -34.1], "ωB97M(2)": [-47.9, -38.4, -31.7], "CCSD(T)": [-45.8, -36.6, -30.2]}}, "H2": {"fastest_at_400_°C": "H2 → 2 H", "log10 of a ceiling on the calculated channels' forward rate per second at 200, 300 and 400 °C": {"ωB97M-V": [-39.8, -31.6, -25.8], "PBE0-D3(BJ)": [-38.0, -30.1, -24.5], "r²SCAN-D4": [-39.4, -31.3, -25.6], "ωB97M(2)": [-39.8, -31.6, -25.8], "CCSD(T)": [-40.2, -31.9, -26.1]}}}}, "simulated_growth": {"about": "Simulated every 25 °C. Growth is the metal's atoms a nm² in the last cycle, and counts from 0.15. It's unlimited, as in chemical vapour deposition, if it's over 30 or if a dose of the precursor by itself still deposits over a quarter as much after 200 to 1,900 s of it, on the shared steps, which lack any traps or routes that this cycle's add. That deposit may then still be changing, by tenfold or more. What one reactant deposits otherwise is named at about that share, and etching is a net loss of the metal. Such rates assume an endless supply of gas. Self-limited growth needn't be saturated, since the cycle may clear the residues that stop a reactant by itself. A window is where growth is self-limited, the metal's share of the deposit is within 9 at.% of the film's, the precursor doesn't go on depositing with its residues, and no foreign solid is named. One is named only if it's favoured at the end of every dose (in unlimited growth, of the precursor's), among the elements and the incomplete set of compounds, nearly all binary, that were calculated. The face also has to hold over one atom a nm² of each of its foreign elements, even if only in whole ligands, so a solid may be favoured within a window too. Of several, the one that gains most for each of its atoms is named, though another may be more stable. All four functionals put every checked deposition from a halide, a carbonyl or RuO4 too far uphill, by about half of its enthalpy's mean size, so a lack of growth, or etching, may be false even where they agree.", "doubt": "As the precursor lands, a ligand already lets go of much of its hold on the metal, so its binding includes that, and its first barriers aren't those of the whole molecule. Whether a search finds such a form is partly chance, and can make similar precursors' binding differ by over 2 eV. The precursor's carbon has no sink in the model's main runs, so any that stays shuts the face, and limits the growth by assumption. A lack of deposition by the precursor alone, or a window's upper end, is therefore no sign that it's stable. In the other limit, if its carbon can also become graphite with no barrier, which may be too easy, the precursor alone first goes on depositing at 175 °C in rev-vdW-DF2. Only bare C atoms and chains become graphite, so any other fragments can jam the face, and delay that by over 100 K. IrO2 or IrO3 leaves as fast as its vapour pressure in the model allows at 325 to 650 °C in rev-vdW-DF2; 500 to 650 °C in r²SCAN+rVV10; 350 to 650 °C in optB88-vdW. That rate is an upper bound, and the pressure can be several powers of ten off, so any etching, onset or end of growth there is unsure. Up to 400 °C the film is etched as IrO3 in only some functionals (375 to 400 °C in rev-vdW-DF2; 400 °C in optB88-vdW; 50 to 400 °C in RPBE), so that may be their error. At 50 °C that gas's vapour pressure is about 1e-21 Pa in rev-vdW-DF2, 1e-30 Pa in r²SCAN+rVV10, 1e-22 Pa in optB88-vdW and 1e2 Pa in RPBE.", "rev-vdW-DF2": {"outcomes": {"50 to 75 °C": "self-limited growth, with solid C favoured", "100 to 350 °C": "self-limited growth", "375 to 650 °C": "etching"}, "°C": [100, 150, 200, 250, 300, 350, 400], "Ir in a cycle": [1.9, 1.6, 1.5, 1.5, 1.5, 1.1, -5.3], "Ir from the precursor alone, with no sink for its carbon": [0, 0, 0, 0, 0, 0, 0], "Ir from the precursor alone, if its residues can form solids, and its carbon graphite, with no barrier": [0, 0.046, 5.9, 26, 160, 2000, 14000], "C left in broken ligands by its first dose": [13, 13, 12, 10, 10, 10, 9.3]}, "r²SCAN+rVV10": {"outcomes": {"50 °C": "no growth of Ir", "75 °C": "no growth of Ir, with solid C favoured", "100 to 550 °C": "self-limited growth", "575 to 650 °C": "etching"}, "°C": [100, 150, 200, 250, 300, 350, 400], "Ir in a cycle": [0.28, 1.6, 1.6, 1.5, 1.5, 1.4, 1.4], "Ir from the precursor alone, with no sink for its carbon": [0, 0, 0, 0, 0, 0, 0], "Ir from the precursor alone, if its residues can form solids, and its carbon graphite, with no barrier": [0, 0.044, 0.81, 10, 25, 170, 2200], "C left in broken ligands by its first dose": [14, 14, 14, 12, 10, 10, 10], "at_75_°C_where_the_cycles_give_no_growth": {"left_on_each_nm2": {"H*": 14, "CHCHO*": 3.7, "C2H2*": 1.8, "IrO*": 0.22}, "most_limiting_step": "H2O* → H2O(g), in the dose and purge of H2. Its barrier on the bare face is 0.72 eV. Made ten times faster both ways, it raises the growth a few cycles later from 0.13 to 0.24, the most of 45 tried that pile up no residue. Over the last 20 of 200 more cycles the mean growth is 0.23 with that haste, and 0.13 without."}}, "optB88-vdW": {"outcomes": {"50 °C": "no growth of Ir", "75 to 375 °C": "self-limited growth", "400 to 650 °C": "etching"}, "°C": [100, 150, 200, 250, 300, 350, 400], "Ir in a cycle": [1.7, 1.6, 1.6, 1.6, 1.6, 1.5, -0.52], "Ir from the precursor alone, with no sink for its carbon": [0, 0, 0, 0, 0, 0, 0], "Ir from the precursor alone, if its residues can form solids, and its carbon graphite, with no barrier": [0, 0.019, 5.1, 14, 26, 250, 2800], "still_changing_in_the_last_cycle": "50 °C", "earlier_cycles_that_did_grow_where_the_last_doesn't,_if_ten_or_more": {"50 °C": 12}, "C left in broken ligands by its first dose": [12, 12, 11, 11, 11, 11, 9.0], "at_50_°C_where_the_cycles_give_no_growth": {"left_on_each_nm2": {"H*": 13, "CHCHO*": 4.2, "C2H2*": 1.3, "CCO*": 0.33}}}, "RPBE": {"outcomes": {"50 to 650 °C": "etching"}, "°C": [100, 150, 200, 250, 300, 350, 400], "Ir in a cycle": [-20000, -13000000, -12000000, -10000000, -8800000, -7600000, -6500000], "Ir from the precursor alone, with no sink for its carbon": [0, 0, 0, 0, 0, 0, 0], "Ir from the precursor alone, if its residues can form solids, and its carbon graphite, with no barrier": [0, 0.02, 0.11, 0.076, 0.051, 0.039, 0.033], "C left in broken ligands by its first dose": [8.3, 7.5, 7.1, 6.2, 5.0, 3.8, 3.6]}, "rev-vdW-DF2, if every adsorbate crowds every other": {"50 to 150 °C": "self-limited growth, with solid C favoured", "175 to 350 °C": "self-limited growth", "375 to 650 °C": "etching"}}, "one_simulated_cycle": {"about": "Cycle 3 of rev-vdW-DF2's simulation at 225 °C, on each nm². Only the largest amounts are given.", "doses": [{"dose": "Ir(C2H4)2(acac)", "gases_given_off_less_taken_up": {"H2(g)": 8.9, "CO(g)": 1.7, "Ir(C2H4)2(acac)(g)": -1.5, "C2H4(g)": 0.33, "CO2(g)": 0.25, "H2O(g)": 0.12}, "left_after_its_purge": {"C*": 3.1, "CHC*": 2.7, "CCO*": 0.71, "CHCCH*": 0.34}}, {"dose": "O2", "gases_given_off_less_taken_up": {"O2(g)": -18, "CO2(g)": 11, "H2O(g)": 1.7}, "left_after_its_purge": {"O*": 13}}, {"dose": "H2", "gases_given_off_less_taken_up": {"H2(g)": -13, "H2O(g)": 13}, "left_after_its_purge": {}}]}, "simulated_window_up_to_400_°C": {"rev-vdW-DF2": "100 to 350 °C", "r²SCAN+rVV10": "100 to 400 °C", "optB88-vdW": "75 to 375 °C", "RPBE": "none", "agreement": "The functionals disagree on whether there is one.", "rev-vdW-DF2, if every adsorbate crowds every other": "175 to 350 °C", "rev-vdW-DF2, if the steps whose tops weren't found have no barrier": "100 to 350 °C", "what the precursor's own deposition leaves of each window if its carbon can also become graphite with no barrier": {"rev-vdW-DF2": "100 to 150 °C", "r²SCAN+rVV10": "100 to 175 °C", "optB88-vdW": "75 to 150 °C"}, "caveat": "Within rev-vdW-DF2's window, a long dose of the precursor by itself favours solid C. It might go on decomposing on that solid, which the model can't show, so a real window may end far lower.", "solids_within_a_cycle": "At 225 °C rev-vdW-DF2 favours solid C after Ir(C2H4)2(acac), by 1.11 eV an atom; and IrO2 after O2, by 0.49 eV an atom. The model keeps such atoms on top, for another dose to remove, so a real film may be less pure, or that solid.", "self-limited growth, without the window's other conditions": {"rev-vdW-DF2": "50 to 350 °C", "r²SCAN+rVV10": "100 to 400 °C", "optB88-vdW": "75 to 375 °C", "RPBE": "none"}}}